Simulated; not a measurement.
{"material": "Sc₂Pt on SiGe(110)", "family": "metallic compounds on silicon and germanium", "design": {"semiconductor": "SiGe", "face": "(110)", "contact": "Sc2Pt"}, "name": "Sc₂Pt on SiGe(110)", "semiconductor": "SiGe", "semiconductor_face": "(110)", "contact": "Sc2Pt", "contact_structure": "relaxed from COD 2106085", "contact_space_group": "Pnma", "spin": "none, so any magnetic order is left out", "terminating_element": null, "segregated_element": null, "method": "Periodic cells of alternating semiconductor and contact, each with two interfaces and its own orientation of the contact, which takes the strain. The learned potential PET-MAD chose each cell's endings and arrangement. Our DFT code then relaxed all but the semiconductor's middle in r²SCAN (PAW, 480 eV). A barrier joins r²SCAN's Fermi level to the bulk's HSE06 band edges through the electrostatic potential in that middle, with spin–orbit coupling in the valence edge. It and the interface energy are means of the cell's two interfaces. The interface energy is against the bulk semiconductor and the strained contact, whose strain energy is the learned potential's, at the chemical potentials given, which are in the middle of any range that is left free, and against the pure element for any added atoms. That with no reservoir has each cell at the potentials that favour it least, of those that the two crystals allow. A relaxation has settled once its forces are under 0.12 eV/Å and the next step promises under 0.03 eV, or once they are under 0.35 eV/Å and two steps have gained under 0.03 eV.", "check_against_measurements": {"summary": "This method failed its comparison with measurements on such contacts. Against published barriers of 12 compound contacts on Si and Ge, half of them sputtered nitrides and most with one reading, it was 0.30 eV off (root mean square). The difference between two contacts was 0.36 eV off, which is worse than the 0.26 eV of predicting none, and had the right sign in only 7 of 18 pairs that differ by 0.2 eV or more. Three of the nitrides, including the worst miss, had an amorphous layer at the interface, which the calculation lacks, but it fails without them too. SiGe and interface energies are unchecked. So these values are this method's, and aren't known to be a real contact's.", "properties": {}}, "notes": ["every interface is clean and at 0 K; the search lets the outer 3 to 4 Å of each crystal mix, which for a reactive metal can take up most or all of the contact, as that may be only 11 Å thick", "the search is short and can miss the lowest arrangement, and the barriers have no image lowering or band bending", "the k-mesh is shifted to leave out the zone's centre, so states at a band's very edge aren't sampled; a negative barrier means that the Fermi level lies in the band, and its size is rough", "VASP supplied the band edges' small steps from the k-mesh to the true extrema, and the spin–orbit shift", "SiGe is an ordered crystal, which stands for the alloy with equal parts"], "caution": "Some of these results are doubtful; see the notes after them.", "electron_barrier_eV": 0.53, "hole_barrier_eV": 0.51, "hse06_band_gap_eV": 1.03, "interface_energy_J_per_m2": -0.0, "interface_energy_with_no_reservoir_J_per_m2": 0.19, "values_are": "means over the cells", "cells_without_a_result": 0, "barrier_standard_error_eV": 0.07, "barrier_standard_error_is": "from the 0.14 eV by which such a contact's cells usually scatter", "chemical_potentials_against_the_elements_eV": {"Si": 0.01, "Ge": 0.01, "Sc": -0.8, "Pt": -1.62}, "cells": [{"contact_face": "(011)", "contact_strains_percent": [2.8, 2.5], "area_angstrom2": 65.2, "formula": "Ge39Pt16Sc33Si38", "electron_barrier_eV": 0.45, "hole_barrier_eV": 0.58, "interface_energy_J_per_m2": -0.03, "rough_electron_barriers_at_the_semiconductors_upper_and_lower_faces_from_the_field_in_its_middle_eV": [0.36, 0.54], "k_mesh": [4, 4, 1], "largest_force_eV_per_angstrom": 0.081, "relaxation_settled": true, "thickest_mixed_layer_angstrom": 2.4, "contact_atoms": 49, "contact_atoms_over_3.6_angstrom_from_the_semiconductors": 24, "structure_from_the_learned_potential": {"lattice_angstrom": [[3.921, 5.545, 0.0], [-7.841, 5.545, 0.0], [-0.617, -2.403, 39.938]], "species": ["Sc", "Sc", "Pt", "Pt", "Sc", "Sc", "Si", "Si", "Pt", "Pt", "Ge", "Sc", "Sc", "Sc", "Si", "Ge", "Ge", "Sc", "Ge", "Ge", "Si", "Si", "Ge", "Si", "Si", "Si", "Si", "Ge", "Ge", "Ge", "Si", "Si", "Si", "Ge", "Ge", "Ge", "Si", "Si", "Si", "Ge", "Ge", "Ge", "Si", "Si", "Si", "Ge", "Ge", "Ge", "Si", "Si", "Si", "Ge", "Ge", "Ge", "Si", "Si", "Si", "Ge", "Ge", "Ge", "Si", "Si", "Si", "Ge", "Ge", "Ge", "Si", "Si", "Si", "Ge", "Ge", "Ge", "Si", "Ge", "Si", "Si", "Ge", "Ge", "Ge", "Ge", "Si", "Si", "Si", "Ge", "Sc", "Ge", "Si", "Ge", "Sc", "Ge", "Si", "Sc", "Sc", "Sc", "Pt", "Pt", "Sc", "Pt", "Sc", "Pt", "Sc", "Sc", "Sc", "Sc", "Sc", "Sc", "Pt", "Pt", "Pt", "Pt", "Sc", "Sc", "Sc", "Sc", "Sc", "Sc", "Sc", "Sc", "Pt", "Pt", "Pt", "Pt", "Sc", "Sc", "Sc", "Sc"], "cartesian_positions_angstrom": [[1.131, 6.468, -15.288], [-4.042, 7.41, -15.706], [2.884, 4.376, -14.879], [-1.606, 7.617, -14.719], [0.783, 2.588, -14.816], [-3.902, 4.209, -14.654], [-2.802, 9.539, -13.762], [-1.718, 2.789, -13.813], [-1.097, 5.144, -13.8], [-5.589, 6.138, -13.642], [1.284, 4.757, -12.897], [-3.164, 6.874, -12.513], [-0.418, 0.752, -12.474], [0.152, 7.136, -12.067], [-6.014, 7.975, -12.028], [-3.964, 4.325, -11.873], [-3.889, 9.247, -11.505], [-1.047, 3.823, -11.441], [-1.947, 7.128, -9.971], [-1.873, 1.449, -9.914], [0.031, 5.635, -9.736], [-3.872, 5.592, -9.847], [-5.964, 6.859, -9.814], [-3.966, 10.938, -9.736], [-1.94, 8.325, -7.894], [-1.927, 2.783, -7.902], [-5.934, 8.286, -7.854], [-3.897, 4.175, -7.882], [0.01, 4.206, -7.81], [-3.946, 9.622, -7.767], [-3.905, 5.542, -5.9], [-7.857, 5.543, -5.87], [0.008, 5.573, -5.855], [-1.95, 6.949, -5.907], [-5.885, 6.912, -5.884], [1.968, 6.956, -5.902], [-1.96, 8.317, -3.921], [-5.881, 8.317, -3.921], [-1.96, 2.772, -3.921], [-3.921, 4.158, -3.921], [-3.921, 9.703, -3.921], [0.0, 4.158, -3.921], [-3.921, 5.545, -1.96], [0.0, 0.0, -1.96], [0.0, 5.545, -1.96], [-1.96, 6.931, -1.96], [-5.881, 6.931, -1.96], [1.96, 6.931, -1.96], [-1.96, 8.317, 0.0], [-5.881, 8.317, 0.0], [-1.96, 2.772, 0.0], [-3.921, 4.158, 0.0], [-3.921, 9.703, 0.0], [0.0, 4.158, 0.0], [-3.921, 5.545, 1.96], [-7.841, 5.545, 1.96], [0.0, 5.545, 1.96], [-1.96, 6.931, 1.96], [-5.881, 6.931, 1.96], [1.96, 6.931, 1.96], [-1.96, 8.317, 3.921], [1.96, 2.772, 3.921], [-1.96, 2.772, 3.921], [-3.921, 4.158, 3.921], [-3.921, 9.703, 3.921], [0.0, 4.158, 3.921], [-3.962, 5.514, 5.912], [-7.827, 5.533, 5.91], [0.02, 5.554, 5.88], [-1.983, 6.873, 5.829], [-5.881, 6.937, 5.891], [1.979, 6.943, 5.891], [-1.935, 2.836, 7.818], [0.037, 4.19, 7.836], [-1.978, 8.245, 7.783], [-5.903, 8.304, 7.863], [-3.947, 4.115, 7.887], [-3.944, 9.701, 7.902], [-1.912, 6.777, 9.674], [-1.954, 1.603, 9.835], [-0.043, 0.178, 9.839], [0.167, 5.503, 9.856], [-3.98, 5.59, 9.844], [-5.867, 7.147, 9.957], [-2.163, 9.343, 10.499], [0.89, 4.05, 11.684], [-1.967, 3.12, 11.816], [-4.49, 10.078, 11.984], [-1.661, 5.844, 12.171], [-4.44, 5.055, 12.226], [-0.313, 8.165, 12.478], [-6.799, 6.81, 12.575], [1.555, 6.418, 13.363], [-2.653, 8.985, 13.654], [-0.445, 3.534, 13.771], [-4.17, 6.751, 13.991], [-2.918, 4.294, 14.719], [3.59, 5.398, 14.807], [2.056, 3.188, 14.867], [-0.601, 7.719, 14.921], [-0.049, 5.36, 15.969], [-5.754, 5.607, 15.971], [-2.947, 7.452, 16.442], [-0.859, 2.132, 16.228], [-3.92, 2.844, 17.438], [3.147, 4.65, 17.412], [-2.338, 5.004, 17.479], [-6.211, 7.904, 17.491], [1.519, 6.427, 18.787], [-2.356, 9.255, 18.683], [-4.647, 5.884, 18.769], [0.038, 4.151, 18.805], [0.1, 1.111, 19.788], [-1.687, 6.796, 19.724], [-4.683, 8.836, 20.212], [-2.77, 3.256, 20.31], [-5.687, 4.266, 21.273], [1.231, 5.626, 21.414], [-4.036, 6.444, 21.32], [-0.334, 3.467, 21.458], [-0.382, 7.79, 22.462], [-4.076, 10.661, 22.401], [-6.358, 7.296, 22.546], [-1.815, 5.508, 22.605], [-1.862, 2.307, 23.491], [-3.382, 8.242, 23.575]]}, "structure_relaxed_in_r2scan": {"lattice_angstrom": [[3.921, 5.545, 0.0], [-7.841, 5.545, 0.0], [-0.616, -2.448, 39.945]], "species": ["Sc", "Sc", "Pt", "Pt", "Sc", "Sc", "Si", "Si", "Pt", "Pt", "Ge", "Sc", "Sc", "Sc", "Si", "Ge", "Ge", "Sc", "Ge", "Ge", "Si", "Si", "Ge", "Si", "Si", "Si", "Si", "Ge", "Ge", "Ge", "Si", "Si", "Si", "Ge", "Ge", "Ge", "Si", "Si", "Si", "Ge", "Ge", "Ge", "Si", "Si", "Si", "Ge", "Ge", "Ge", "Si", "Si", "Si", "Ge", "Ge", "Ge", "Si", "Si", "Si", "Ge", "Ge", "Ge", "Si", "Si", "Si", "Ge", "Ge", "Ge", "Si", "Si", "Si", "Ge", "Ge", "Ge", "Si", "Ge", "Si", "Si", "Ge", "Ge", "Ge", "Ge", "Si", "Si", "Si", "Ge", "Sc", "Ge", "Si", "Ge", "Sc", "Ge", "Si", "Sc", "Sc", "Sc", "Pt", "Pt", "Sc", "Pt", "Sc", "Pt", "Sc", "Sc", "Sc", "Sc", "Sc", "Sc", "Pt", "Pt", "Pt", "Pt", "Sc", "Sc", "Sc", "Sc", "Sc", "Sc", "Sc", "Sc", "Pt", "Pt", "Pt", "Pt", "Sc", "Sc", "Sc", "Sc"], "cartesian_positions_angstrom": [[1.074, 6.453, -15.284], [-4.006, 7.42, -15.721], [2.89, 4.406, -14.907], [-1.602, 7.622, -14.699], [0.78, 2.616, -14.776], [-3.893, 4.246, -14.63], [-2.808, 9.571, -13.788], [-1.732, 2.763, -13.817], [-1.096, 5.146, -13.79], [-5.607, 6.178, -13.66], [1.327, 4.756, -12.842], [-3.205, 6.918, -12.462], [-0.455, 0.792, -12.427], [0.161, 7.13, -12.049], [-6.072, 7.939, -12.025], [-4.01, 4.332, -11.884], [-4.004, 9.338, -11.574], [-1.035, 3.804, -11.463], [-1.911, 7.067, -9.961], [-1.866, 1.434, -9.897], [0.054, 5.596, -9.721], [-3.889, 5.58, -9.834], [-5.94, 6.895, -9.801], [-3.93, 10.952, -9.709], [-1.94, 8.302, -7.903], [-1.916, 2.778, -7.884], [-5.924, 8.284, -7.826], [-3.902, 4.156, -7.881], [0.022, 4.194, -7.785], [-3.934, 9.618, -7.76], [-3.902, 5.533, -5.898], [-7.853, 5.539, -5.864], [0.006, 5.573, -5.848], [-1.953, 6.949, -5.905], [-5.881, 6.904, -5.873], [1.97, 6.952, -5.895], [-1.96, 8.317, -3.921], [-5.881, 8.317, -3.921], [-1.96, 2.772, -3.921], [-3.921, 4.158, -3.921], [-3.921, 9.703, -3.921], [0.0, 4.158, -3.921], [-3.921, 5.545, -1.96], [0.0, 0.0, -1.96], [0.0, 5.545, -1.96], [-1.96, 6.931, -1.96], [-5.881, 6.931, -1.96], [1.96, 6.931, -1.96], [-1.96, 8.317, 0.0], [-5.881, 8.317, 0.0], [-1.96, 2.772, 0.0], [-3.921, 4.158, 0.0], [-3.921, 9.703, 0.0], [0.0, 4.158, 0.0], [-3.921, 5.545, 1.96], [-7.841, 5.545, 1.96], [0.0, 5.545, 1.96], [-1.96, 6.931, 1.96], [-5.881, 6.931, 1.96], [1.96, 6.931, 1.96], [-1.96, 8.317, 3.921], [1.96, 2.772, 3.921], [-1.96, 2.772, 3.921], [-3.921, 4.158, 3.921], [-3.921, 9.703, 3.921], [0.0, 4.158, 3.921], [-3.961, 5.52, 5.899], [-7.82, 5.53, 5.901], [0.024, 5.554, 5.873], [-1.98, 6.873, 5.822], [-5.881, 6.944, 5.894], [1.987, 6.938, 5.882], [-1.925, 2.826, 7.798], [0.037, 4.201, 7.83], [-1.964, 8.235, 7.765], [-5.914, 8.289, 7.88], [-3.929, 4.105, 7.857], [-3.951, 9.689, 7.893], [-1.922, 6.781, 9.669], [-1.958, 1.612, 9.827], [-0.058, 0.188, 9.789], [0.178, 5.51, 9.843], [-3.967, 5.564, 9.795], [-5.84, 7.092, 9.958], [-2.153, 9.367, 10.457], [0.864, 4.17, 11.747], [-1.948, 3.13, 11.811], [-4.485, 10.091, 11.95], [-1.62, 5.872, 12.172], [-4.408, 5.061, 12.215], [-0.297, 8.183, 12.464], [-6.746, 6.842, 12.553], [1.565, 6.486, 13.44], [-2.636, 9.043, 13.647], [-0.467, 3.49, 13.806], [-4.177, 6.771, 13.996], [-2.945, 4.281, 14.732], [3.606, 5.415, 14.806], [2.064, 3.2, 14.924], [-0.627, 7.681, 14.893], [-0.072, 5.35, 15.972], [-5.758, 5.645, 15.976], [-2.944, 7.421, 16.448], [-0.871, 2.144, 16.27], [-3.954, 2.86, 17.41], [3.129, 4.668, 17.407], [-2.332, 4.972, 17.468], [-6.188, 7.893, 17.502], [1.477, 6.434, 18.77], [-2.377, 9.286, 18.68], [-4.639, 5.881, 18.785], [0.037, 4.15, 18.819], [0.069, 1.101, 19.778], [-1.692, 6.837, 19.72], [-4.666, 8.838, 20.218], [-2.763, 3.215, 20.317], [-5.668, 4.326, 21.261], [1.206, 5.593, 21.39], [-3.976, 6.469, 21.343], [-0.333, 3.407, 21.483], [-0.42, 7.806, 22.456], [-4.077, 10.691, 22.378], [-6.331, 7.266, 22.538], [-1.766, 5.485, 22.608], [-1.913, 2.318, 23.492], [-3.343, 8.285, 23.548]]}}, {"contact_face": "(001)", "contact_strains_percent": [6.8, 2.8], "area_angstrom2": 65.2, "formula": "Ge39Pt12Sc30Si38", "electron_barrier_eV": 0.54, "hole_barrier_eV": 0.5, "interface_energy_J_per_m2": -0.18, "k_mesh": [4, 4, 1], "largest_force_eV_per_angstrom": 0.085, "relaxation_settled": true, "thickest_mixed_layer_angstrom": 2.2, "contact_atoms": 42, "contact_atoms_over_3.6_angstrom_from_the_semiconductors": 17, "structure_from_the_learned_potential": {"lattice_angstrom": [[3.921, 5.545, 0.0], [-7.841, 5.545, 0.0], [0.831, -4.476, 38.132]], "species": ["Pt", "Sc", "Pt", "Sc", "Pt", "Pt", "Sc", "Sc", "Sc", "Sc", "Ge", "Si", "Sc", "Ge", "Ge", "Si", "Sc", "Sc", "Si", "Sc", "Si", "Ge", "Ge", "Si", "Ge", "Si", "Si", "Ge", "Si", "Si", "Ge", "Ge", "Si", "Si", "Si", "Ge", "Ge", "Ge", "Si", "Si", "Si", "Ge", "Ge", "Ge", "Si", "Si", "Si", "Ge", "Ge", "Ge", "Si", "Si", "Si", "Ge", "Ge", "Ge", "Si", "Si", "Si", "Ge", "Ge", "Ge", "Si", "Si", "Si", "Ge", "Ge", "Ge", "Si", "Si", "Si", "Ge", "Ge", "Ge", "Ge", "Si", "Ge", "Ge", "Si", "Si", "Ge", "Si", "Ge", "Si", "Si", "Ge", "Si", "Ge", "Sc", "Si", "Ge", "Sc", "Sc", "Sc", "Sc", "Ge", "Pt", "Pt", "Sc", "Sc", "Sc", "Pt", "Pt", "Sc", "Sc", "Sc", "Sc", "Pt", "Pt", "Sc", "Sc", "Sc", "Sc", "Pt", "Pt", "Sc", "Sc", "Sc", "Sc"], "cartesian_positions_angstrom": [[-2.978, 9.042, -16.368], [-5.537, 5.854, -15.925], [0.606, 6.032, -16.206], [-1.982, 2.753, -16.388], [0.041, 1.761, -15.153], [-3.19, 4.849, -14.849], [-0.673, 8.173, -14.628], [-4.814, 10.474, -14.742], [-3.514, 7.76, -14.12], [-0.297, 4.517, -14.201], [1.515, 6.843, -13.585], [-6.054, 8.103, -13.83], [-5.083, 5.567, -12.54], [-2.334, 5.798, -12.713], [-3.499, 9.954, -12.122], [-1.791, 8.282, -11.945], [-0.148, 1.678, -12.08], [-3.097, 3.173, -11.543], [-0.76, 4.331, -11.525], [1.811, 4.273, -11.611], [-3.872, 5.56, -10.003], [-5.898, 7.08, -10.02], [-1.95, 7.071, -9.771], [-3.843, 10.984, -9.843], [-1.925, 1.317, -9.845], [-0.056, 5.574, -9.687], [-5.885, 8.276, -7.909], [-3.892, 4.227, -7.928], [-1.983, 2.723, -7.874], [-1.926, 8.393, -7.807], [-3.927, 9.682, -7.815], [-0.02, 4.108, -7.798], [-3.898, 5.546, -5.908], [-7.85, 5.566, -5.882], [-0.006, 5.53, -5.871], [-1.946, 6.942, -5.884], [-5.866, 6.927, -5.903], [1.941, 6.931, -5.876], [-1.96, 8.317, -3.921], [-5.881, 8.317, -3.921], [-1.96, 2.772, -3.921], [-3.921, 4.158, -3.921], [-3.921, 9.703, -3.921], [0.0, 4.158, -3.921], [-3.921, 5.545, -1.96], [0.0, 0.0, -1.96], [0.0, 5.545, -1.96], [-1.96, 6.931, -1.96], [-5.881, 6.931, -1.96], [1.96, 6.931, -1.96], [-1.96, 8.317, 0.0], [-5.881, 8.317, 0.0], [-1.96, 2.772, 0.0], [-3.921, 4.158, 0.0], [-3.921, 9.703, 0.0], [0.0, 4.158, 0.0], [-3.921, 5.545, 1.96], [-7.841, 5.545, 1.96], [0.0, 5.545, 1.96], [-1.96, 6.931, 1.96], [-5.881, 6.931, 1.96], [1.96, 6.931, 1.96], [-1.96, 8.317, 3.921], [1.96, 2.772, 3.921], [-1.96, 2.772, 3.921], [-3.921, 4.158, 3.921], [-3.921, 9.703, 3.921], [0.0, 4.158, 3.921], [-3.916, 5.543, 5.891], [-7.856, 5.574, 5.851], [-0.001, 5.516, 5.915], [-1.952, 6.923, 5.865], [-5.873, 6.931, 5.892], [1.938, 6.94, 5.896], [-3.929, 9.703, 7.772], [-1.965, 8.336, 7.795], [-3.91, 4.153, 7.86], [-0.011, 4.132, 7.902], [-5.882, 8.312, 7.865], [-1.962, 2.73, 7.905], [-1.968, 6.889, 9.691], [-3.954, 11.11, 9.713], [-5.863, 6.943, 9.85], [-0.004, 5.498, 9.89], [-3.92, 5.399, 9.931], [1.902, 6.978, 9.932], [-1.694, 8.244, 11.645], [-3.761, 9.715, 11.653], [-2.896, 3.459, 11.782], [1.902, 2.97, 11.826], [-0.151, 4.333, 12.022], [-0.29, 1.417, 12.25], [-3.82, 6.768, 12.249], [-5.638, 4.591, 13.587], [-0.999, 6.698, 13.934], [-2.298, 1.971, 14.062], [-6.133, 7.322, 14.056], [-2.812, 4.746, 14.145], [2.811, 4.244, 14.199], [-0.325, 3.573, 15.122], [-4.031, 6.67, 15.598], [-2.625, 8.868, 15.602], [1.126, 5.763, 15.766], [-3.685, 3.341, 16.225], [-7.229, 6.037, 16.245], [-1.343, 5.823, 17.251], [-5.634, 9.067, 17.226], [-4.512, 5.709, 18.076], [-0.555, 3.196, 17.938], [-2.299, 9.096, 18.167], [1.821, 6.611, 18.103], [-2.992, 3.83, 19.372], [-6.682, 6.885, 19.292], [-0.625, 7.22, 19.467], [-4.484, 10.294, 19.339], [-3.377, 6.916, 20.274], [0.184, 4.605, 20.172], [-5.717, 4.394, 21.185], [-1.31, 1.615, 21.251]]}, "structure_relaxed_in_r2scan": {"lattice_angstrom": [[3.921, 5.545, 0.0], [-7.841, 5.545, 0.0], [0.798, -4.475, 38.116]], "species": ["Pt", "Sc", "Pt", "Sc", "Pt", "Pt", "Sc", "Sc", "Sc", "Sc", "Ge", "Si", "Sc", "Ge", "Ge", "Si", "Sc", "Sc", "Si", "Sc", "Si", "Ge", "Ge", "Si", "Ge", "Si", "Si", "Ge", "Si", "Si", "Ge", "Ge", "Si", "Si", "Si", "Ge", "Ge", "Ge", "Si", "Si", "Si", "Ge", "Ge", "Ge", "Si", "Si", "Si", "Ge", "Ge", "Ge", "Si", "Si", "Si", "Ge", "Ge", "Ge", "Si", "Si", "Si", "Ge", "Ge", "Ge", "Si", "Si", "Si", "Ge", "Ge", "Ge", "Si", "Si", "Si", "Ge", "Ge", "Ge", "Ge", "Si", "Ge", "Ge", "Si", "Si", "Ge", "Si", "Ge", "Si", "Si", "Ge", "Si", "Ge", "Sc", "Si", "Ge", "Sc", "Sc", "Sc", "Sc", "Ge", "Pt", "Pt", "Sc", "Sc", "Sc", "Pt", "Pt", "Sc", "Sc", "Sc", "Sc", "Pt", "Pt", "Sc", "Sc", "Sc", "Sc", "Pt", "Pt", "Sc", "Sc", "Sc", "Sc"], "cartesian_positions_angstrom": [[-2.967, 9.038, -16.375], [-5.511, 5.822, -15.957], [0.577, 5.996, -16.197], [-1.995, 2.705, -16.356], [0.066, 1.705, -15.202], [-3.194, 4.798, -14.864], [-0.685, 8.162, -14.637], [-4.838, 10.451, -14.751], [-3.529, 7.82, -14.085], [-0.244, 4.456, -14.185], [1.482, 6.801, -13.556], [-6.057, 8.067, -13.8], [-5.022, 5.568, -12.558], [-2.233, 5.839, -12.841], [-3.461, 10.002, -12.111], [-1.79, 8.319, -11.912], [-0.169, 1.661, -12.089], [-3.083, 3.208, -11.575], [-0.763, 4.377, -11.516], [1.844, 4.174, -11.589], [-3.924, 5.535, -9.969], [-5.92, 7.081, -9.99], [-2.011, 7.065, -9.768], [-3.868, 11.014, -9.791], [-1.94, 1.35, -9.856], [-0.078, 5.601, -9.668], [-5.888, 8.293, -7.889], [-3.904, 4.223, -7.903], [-1.98, 2.735, -7.856], [-1.936, 8.386, -7.796], [-3.931, 9.687, -7.795], [-0.021, 4.12, -7.798], [-3.903, 5.55, -5.894], [-7.848, 5.564, -5.87], [-0.009, 5.534, -5.863], [-1.95, 6.946, -5.879], [-5.871, 6.932, -5.898], [1.942, 6.931, -5.876], [-1.96, 8.317, -3.921], [-5.881, 8.317, -3.921], [-1.96, 2.772, -3.921], [-3.921, 4.158, -3.921], [-3.921, 9.703, -3.921], [0.0, 4.158, -3.921], [-3.921, 5.545, -1.96], [0.0, 0.0, -1.96], [0.0, 5.545, -1.96], [-1.96, 6.931, -1.96], [-5.881, 6.931, -1.96], [1.96, 6.931, -1.96], [-1.96, 8.317, 0.0], [-5.881, 8.317, 0.0], [-1.96, 2.772, 0.0], [-3.921, 4.158, 0.0], [-3.921, 9.703, 0.0], [0.0, 4.158, 0.0], [-3.921, 5.545, 1.96], [-7.841, 5.545, 1.96], [0.0, 5.545, 1.96], [-1.96, 6.931, 1.96], [-5.881, 6.931, 1.96], [1.96, 6.931, 1.96], [-1.96, 8.317, 3.921], [1.96, 2.772, 3.921], [-1.96, 2.772, 3.921], [-3.921, 4.158, 3.921], [-3.921, 9.703, 3.921], [0.0, 4.158, 3.921], [-3.911, 5.546, 5.888], [-7.846, 5.571, 5.85], [0.004, 5.52, 5.908], [-1.948, 6.925, 5.866], [-5.869, 6.935, 5.887], [1.946, 6.94, 5.891], [-3.916, 9.706, 7.769], [-1.958, 8.331, 7.803], [-3.907, 4.148, 7.846], [-0.01, 4.142, 7.895], [-5.876, 8.324, 7.852], [-1.952, 2.729, 7.889], [-1.953, 6.883, 9.691], [-3.939, 11.116, 9.699], [-5.845, 6.966, 9.842], [0.008, 5.505, 9.881], [-3.898, 5.4, 9.918], [1.912, 6.991, 9.927], [-1.694, 8.247, 11.639], [-3.758, 9.716, 11.646], [-2.878, 3.437, 11.798], [1.908, 3.001, 11.795], [-0.113, 4.332, 12.017], [-0.261, 1.414, 12.22], [-3.851, 6.782, 12.247], [-5.63, 4.568, 13.579], [-1.066, 6.778, 14.04], [-2.262, 1.868, 14.032], [-6.074, 7.302, 13.994], [-2.817, 4.766, 14.134], [2.841, 4.254, 14.208], [-0.331, 3.574, 15.113], [-4.028, 6.654, 15.568], [-2.661, 8.875, 15.599], [1.086, 5.727, 15.794], [-3.662, 3.339, 16.215], [-7.175, 6.065, 16.222], [-1.389, 5.827, 17.284], [-5.593, 9.041, 17.271], [-4.552, 5.706, 18.011], [-0.561, 3.175, 17.898], [-2.27, 9.104, 18.152], [1.825, 6.604, 18.096], [-3.014, 3.814, 19.361], [-6.725, 6.863, 19.29], [-0.633, 7.208, 19.46], [-4.474, 10.247, 19.387], [-3.425, 6.914, 20.224], [0.165, 4.57, 20.134], [-5.769, 4.364, 21.134], [-1.35, 1.61, 21.254]]}}, {"contact_face": "(100)", "contact_strains_percent": [2.6, -4.5], "area_angstrom2": 108.7, "formula": "Ge65Pt30Sc60Si65", "electron_barrier_eV": 0.56, "hole_barrier_eV": 0.47, "interface_energy_J_per_m2": 0.02, "rough_electron_barriers_at_the_semiconductors_upper_and_lower_faces_from_the_field_in_its_middle_eV": [0.5, 0.63], "k_mesh": [4, 2, 1], "largest_force_eV_per_angstrom": 0.073, "relaxation_settled": true, "thickest_mixed_layer_angstrom": 3.1, "contact_atoms": 90, "contact_atoms_over_3.6_angstrom_from_the_semiconductors": 47, "structure_from_the_learned_potential": {"lattice_angstrom": [[-7.841, 5.545, 0.0], [-3.921, -11.089, 0.0], [0.198, 2.578, 41.428]], "species": ["Sc", "Sc", "Sc", "Sc", "Sc", "Sc", "Sc", "Sc", "Si", "Sc", "Pt", "Pt", "Pt", "Pt", "Pt", "Pt", "Ge", "Ge", "Sc", "Si", "Sc", "Sc", "Ge", "Si", "Ge", "Si", "Sc", "Si", "Ge", "Si", "Ge", "Ge", "Ge", "Si", "Si", "Ge", "Si", "Si", "Ge", "Si", "Ge", "Ge", "Si", "Si", "Si", "Ge", "Si", "Ge", "Ge", "Si", "Si", "Si", "Si", "Si", "Ge", "Ge", "Ge", "Ge", "Ge", "Si", "Si", "Si", "Si", "Si", "Ge", "Ge", "Ge", "Ge", "Ge", "Si", "Si", "Si", "Si", "Si", "Ge", "Ge", "Ge", "Ge", "Ge", "Si", "Si", "Si", "Si", "Si", "Ge", "Ge", "Ge", "Ge", "Ge", "Si", "Si", "Si", "Si", "Si", "Ge", "Ge", "Ge", "Ge", "Ge", "Si", "Si", "Si", "Si", "Si", "Ge", "Ge", "Ge", "Ge", "Ge", "Si", "Si", "Si", "Si", "Si", "Ge", "Ge", "Ge", "Ge", "Ge", "Ge", "Ge", "Ge", "Si", "Si", "Si", "Si", "Ge", "Ge", "Si", "Si", "Si", "Ge", "Ge", "Si", "Ge", "Ge", "Si", "Si", "Ge", "Sc", "Si", "Sc", "Sc", "Sc", "Ge", "Sc", "Sc", "Ge", "Ge", "Sc", "Si", "Sc", "Ge", "Si", "Ge", "Si", "Si", "Pt", "Pt", "Pt", "Pt", "Pt", "Pt", "Sc", "Sc", "Sc", "Sc", "Sc", "Sc", "Sc", "Sc", "Sc", "Sc", "Sc", "Sc", "Pt", "Pt", "Pt", "Pt", "Pt", "Pt", "Sc", "Sc", "Sc", "Sc", "Sc", "Sc", "Sc", "Sc", "Sc", "Sc", "Sc", "Sc", "Pt", "Pt", "Pt", "Pt", "Pt", "Pt", "Sc", "Sc", "Sc", "Sc", "Sc", "Sc", "Sc", "Sc", "Sc", "Sc", "Sc", "Sc", "Pt", "Pt", "Pt", "Pt", "Pt", "Pt", "Sc", "Sc", "Sc"], "cartesian_positions_angstrom": [[-10.151, -5.368, -15.484], [-6.373, -3.604, -15.373], [-2.366, -1.814, -15.226], [-5.323, -0.076, -15.114], [-5.674, -9.326, -14.997], [-10.103, -2.024, -14.854], [-3.541, -4.648, -14.343], [-7.376, -6.393, -14.107], [-7.511, -1.405, -14.132], [-7.119, 2.76, -13.887], [-0.511, -0.318, -13.876], [-4.474, 2.021, -13.554], [-8.441, -3.652, -13.46], [-4.797, -6.993, -13.633], [-4.667, -2.189, -13.551], [-8.802, 0.605, -13.337], [-9.756, -5.791, -12.854], [-5.936, -4.361, -12.684], [-3.0, -0.118, -12.541], [-6.376, -8.365, -12.275], [-3.655, -9.246, -12.18], [-6.165, 0.07, -12.064], [-2.955, -6.351, -12.04], [-9.003, -2.362, -11.485], [-0.739, -1.411, -11.597], [-8.459, -7.344, -11.417], [-2.791, -3.38, -11.753], [-7.99, 1.774, -11.234], [-4.917, -1.956, -10.983], [-7.873, -0.734, -10.075], [-5.82, -4.365, -10.032], [-5.736, 2.063, -10.04], [-5.989, -9.521, -9.981], [-4.121, 0.165, -9.92], [-0.121, 0.086, -9.825], [-9.757, -4.133, -9.828], [-7.891, -5.672, -9.818], [-3.745, -5.593, -9.885], [-9.504, 1.103, -9.423], [-5.816, -2.936, -7.96], [-3.965, -1.358, -7.951], [-7.765, -1.581, -7.844], [-5.912, -8.264, -7.908], [-9.787, -2.859, -7.804], [-1.939, -2.72, -7.81], [-7.877, 4.28, -7.806], [-5.92, 2.902, -7.812], [-3.865, -6.966, -7.885], [-7.846, -6.861, -7.764], [-3.942, -0.014, -5.925], [-7.812, -5.507, -5.828], [-0.031, 0.05, -5.835], [-3.893, -5.57, -5.902], [-7.829, -0.045, -5.951], [-5.825, -4.167, -5.888], [-5.901, 1.389, -5.919], [-1.942, -4.156, -5.874], [-1.992, 1.416, -5.923], [-9.804, -4.179, -5.833], [-5.881, -8.317, -3.921], [-5.881, -2.772, -3.921], [-9.802, -2.772, -3.921], [-1.96, -2.772, -3.921], [-5.881, 2.772, -3.921], [-3.921, -1.386, -3.921], [-7.841, -6.931, -3.921], [-7.841, 4.158, -3.921], [-3.921, -6.931, -3.921], [-7.841, -1.386, -3.921], [-3.921, -5.545, -1.96], [-3.921, 0.0, -1.96], [-7.841, 0.0, -1.96], [-11.762, -5.545, -1.96], [-7.841, -5.545, -1.96], [-1.96, 1.386, -1.96], [-5.881, -4.158, -1.96], [-9.802, -4.158, -1.96], [-1.96, -4.158, -1.96], [-5.881, 1.386, -1.96], [-1.96, -2.772, 0.0], [-5.881, -8.317, 0.0], [-5.881, 2.772, 0.0], [-9.802, -2.772, 0.0], [-5.881, -2.772, 0.0], [-3.921, -6.931, 0.0], [-3.921, -1.386, 0.0], [-7.841, -1.386, 0.0], [-7.841, 4.158, 0.0], [-7.841, -6.931, 0.0], [-11.762, -5.545, 1.96], [-3.921, -5.545, 1.96], [-7.841, -5.545, 1.96], [-7.841, 0.0, 1.96], [-3.921, 0.0, 1.96], [-1.96, -4.158, 1.96], [-1.96, 1.386, 1.96], [-5.881, 1.386, 1.96], [-9.802, -4.158, 1.96], [-5.881, -4.158, 1.96], [-9.802, -2.772, 3.921], [-1.96, -2.772, 3.921], [-5.881, -2.772, 3.921], [-5.881, 2.772, 3.921], [-5.881, -8.317, 3.921], [-7.841, 4.158, 3.921], [-3.921, -6.931, 3.921], [-7.841, -6.931, 3.921], [-7.841, -1.386, 3.921], [-3.921, -1.386, 3.921], [-7.825, -0.011, 5.868], [0.002, -0.006, 5.908], [-3.926, 0.02, 5.846], [-7.861, -5.581, 5.944], [-3.929, -5.528, 5.895], [-9.814, -4.173, 5.885], [-1.936, -4.167, 5.869], [-5.91, -4.189, 5.865], [-5.883, 1.398, 5.883], [-1.948, 1.396, 5.898], [-3.924, -1.5, 7.698], [-7.887, -1.462, 7.789], [-3.929, -6.874, 7.88], [-9.899, -2.784, 7.836], [-1.871, -2.753, 7.808], [-5.879, 2.765, 7.864], [-5.859, -8.34, 7.896], [-7.782, 4.238, 7.94], [-7.834, -6.956, 7.956], [-5.914, -2.89, 7.886], [-3.914, -0.049, 9.568], [-7.917, -0.03, 9.702], [-5.883, 1.392, 9.815], [-1.971, 1.376, 9.889], [-3.685, -5.446, 9.878], [-1.831, -3.943, 9.877], [-10.437, -3.549, 10.042], [-7.758, 5.432, 10.129], [-7.442, -5.904, 10.119], [-5.712, -4.224, 9.975], [-5.962, -1.635, 10.679], [-8.327, -4.006, 11.09], [-2.065, -1.463, 11.205], [-9.174, -1.561, 11.788], [-7.605, 1.527, 11.982], [-7.201, -7.511, 11.941], [-4.192, 0.95, 12.007], [-4.599, -8.836, 12.218], [-3.789, -6.053, 12.225], [-4.164, -2.118, 13.069], [-7.22, 4.656, 13.276], [-6.346, -0.813, 13.229], [-6.868, -3.638, 13.387], [-9.699, -3.918, 13.359], [-2.047, 0.002, 13.515], [-5.371, 2.687, 13.724], [-5.803, -6.316, 13.628], [-9.698, 0.57, 13.617], [-1.425, -2.531, 13.828], [-8.203, -6.041, 14.285], [-4.312, -4.368, 14.297], [-8.381, -1.483, 14.524], [-4.084, -9.77, 14.821], [-4.376, 0.167, 14.631], [-3.304, -7.088, 14.877], [-6.672, -8.618, 14.934], [-7.181, 0.98, 15.146], [-9.217, -4.081, 16.055], [-1.724, -0.61, 16.1], [-5.381, -2.175, 15.882], [-5.674, 3.659, 16.303], [-2.445, -4.078, 16.279], [-6.076, -5.627, 16.264], [-4.468, -8.79, 17.313], [-4.505, 0.6, 17.229], [-8.424, -1.27, 17.166], [-10.988, -5.586, 17.687], [-3.262, -1.892, 17.9], [-7.092, -3.61, 17.879], [-7.147, -8.216, 17.822], [-7.152, 1.006, 17.857], [-3.258, -6.41, 17.845], [-8.391, -5.827, 18.637], [-8.421, 3.321, 18.486], [-4.549, -4.053, 18.66], [-10.001, -2.851, 19.448], [-2.24, 0.776, 19.469], [-6.116, -1.031, 19.423], [-5.503, 2.478, 19.572], [-9.421, 0.616, 19.576], [-5.52, -6.807, 19.573], [-11.041, -5.623, 20.437], [-3.161, -1.956, 20.604], [-7.123, -3.752, 20.591], [-4.482, -8.812, 21.121], [-4.479, 0.445, 21.113], [-8.391, -1.36, 21.122], [-8.452, -5.995, 21.296], [-8.372, 3.241, 21.231], [-4.501, -4.159, 21.35], [-7.129, -8.402, 21.82], [-7.072, 0.882, 21.837], [-3.216, -6.547, 21.8], [-9.508, -3.962, 22.786], [-1.512, -0.311, 22.853], [-5.551, -2.099, 22.783], [-6.187, 3.633, 23.009], [-2.139, -3.805, 23.003], [-6.204, -5.675, 22.926], [-4.529, -8.626, 23.908], [-4.477, 0.584, 23.837], [-8.449, -1.124, 23.809], [-11.086, -5.457, 24.688], [-3.217, -1.819, 24.456], [-7.27, -3.551, 24.509], [-7.089, -8.249, 24.485], [-7.08, 1.068, 24.596], [-3.232, -6.322, 24.445], [-8.441, -5.849, 25.204], [-8.392, 3.296, 25.416], [-4.666, -4.049, 25.072]]}, "structure_relaxed_in_r2scan": {"lattice_angstrom": [[-7.841, 5.545, 0.0], [-3.921, -11.089, 0.0], [0.2, 2.565, 41.422]], "species": ["Sc", "Sc", "Sc", "Sc", "Sc", "Sc", "Sc", "Sc", "Si", "Sc", "Pt", "Pt", "Pt", "Pt", "Pt", "Pt", "Ge", "Ge", "Sc", "Si", "Sc", "Sc", "Ge", "Si", "Ge", "Si", "Sc", "Si", "Ge", "Si", "Ge", "Ge", "Ge", "Si", "Si", "Ge", "Si", "Si", "Ge", "Si", "Ge", "Ge", "Si", "Si", "Si", "Ge", "Si", "Ge", "Ge", "Si", "Si", "Si", "Si", "Si", "Ge", "Ge", "Ge", "Ge", "Ge", "Si", "Si", "Si", "Si", "Si", "Ge", "Ge", "Ge", "Ge", "Ge", "Si", "Si", "Si", "Si", "Si", "Ge", "Ge", "Ge", "Ge", "Ge", "Si", "Si", "Si", "Si", "Si", "Ge", "Ge", "Ge", "Ge", "Ge", "Si", "Si", "Si", "Si", "Si", "Ge", "Ge", "Ge", "Ge", "Ge", "Si", "Si", "Si", "Si", "Si", "Ge", "Ge", "Ge", "Ge", "Ge", "Si", "Si", "Si", "Si", "Si", "Ge", "Ge", "Ge", "Ge", "Ge", "Ge", "Ge", "Ge", "Si", "Si", "Si", "Si", "Ge", "Ge", "Si", "Si", "Si", "Ge", "Ge", "Si", "Ge", "Ge", "Si", "Si", "Ge", "Sc", "Si", "Sc", "Sc", "Sc", "Ge", "Sc", "Sc", "Ge", "Ge", "Sc", "Si", "Sc", "Ge", "Si", "Ge", "Si", "Si", "Pt", "Pt", "Pt", "Pt", "Pt", "Pt", "Sc", "Sc", "Sc", "Sc", "Sc", "Sc", "Sc", "Sc", "Sc", "Sc", "Sc", "Sc", "Pt", "Pt", "Pt", "Pt", "Pt", "Pt", "Sc", "Sc", "Sc", "Sc", "Sc", "Sc", "Sc", "Sc", "Sc", "Sc", "Sc", "Sc", "Pt", "Pt", "Pt", "Pt", "Pt", "Pt", "Sc", "Sc", "Sc", "Sc", "Sc", "Sc", "Sc", "Sc", "Sc", "Sc", "Sc", "Sc", "Pt", "Pt", "Pt", "Pt", "Pt", "Pt", "Sc", "Sc", "Sc"], "cartesian_positions_angstrom": [[-10.144, -5.312, -15.458], [-6.375, -3.567, -15.385], [-2.363, -1.804, -15.218], [-5.359, -0.095, -15.097], [-5.692, -9.283, -14.972], [-10.112, -1.998, -14.82], [-3.528, -4.641, -14.334], [-7.356, -6.362, -14.154], [-7.522, -1.437, -14.059], [-7.143, 2.734, -13.852], [-0.528, -0.313, -13.871], [-4.464, 2.001, -13.54], [-8.46, -3.682, -13.461], [-4.812, -6.975, -13.596], [-4.661, -2.188, -13.572], [-8.811, 0.569, -13.343], [-9.719, -5.881, -12.86], [-5.901, -4.376, -12.688], [-2.979, -0.076, -12.532], [-6.374, -8.32, -12.228], [-3.63, -9.291, -12.185], [-6.14, 0.054, -12.025], [-2.96, -6.356, -12.014], [-9.032, -2.396, -11.47], [-0.779, -1.434, -11.584], [-8.426, -7.331, -11.358], [-2.799, -3.341, -11.725], [-7.983, 1.754, -11.23], [-4.968, -1.988, -10.994], [-7.858, -0.752, -10.086], [-5.8, -4.335, -9.994], [-5.74, 2.058, -10.05], [-5.989, -9.526, -9.973], [-4.123, 0.144, -9.92], [-0.125, 0.056, -9.824], [-9.761, -4.15, -9.829], [-7.869, -5.645, -9.781], [-3.716, -5.562, -9.852], [-9.476, 1.114, -9.401], [-5.82, -2.934, -7.914], [-3.967, -1.35, -7.942], [-7.768, -1.569, -7.842], [-5.902, -8.26, -7.894], [-9.786, -2.854, -7.806], [-1.939, -2.7, -7.802], [-7.869, 4.278, -7.79], [-5.916, 2.893, -7.81], [-3.86, -6.96, -7.877], [-7.844, -6.871, -7.754], [-3.942, -0.008, -5.917], [-7.82, -5.508, -5.822], [-0.026, 0.054, -5.829], [-3.892, -5.569, -5.895], [-7.836, -0.038, -5.944], [-5.829, -4.181, -5.871], [-5.906, 1.387, -5.915], [-1.952, -4.15, -5.876], [-1.989, 1.413, -5.918], [-9.806, -4.175, -5.836], [-5.881, -8.317, -3.921], [-5.881, -2.772, -3.921], [-9.802, -2.772, -3.921], [-1.96, -2.772, -3.921], [-5.881, 2.772, -3.921], [-3.921, -1.386, -3.921], [-7.841, -6.931, -3.921], [-7.841, 4.158, -3.921], [-3.921, -6.931, -3.921], [-7.841, -1.386, -3.921], [-3.921, -5.545, -1.96], [-3.921, 0.0, -1.96], [-7.841, 0.0, -1.96], [-11.762, -5.545, -1.96], [-7.841, -5.545, -1.96], [-1.96, 1.386, -1.96], [-5.881, -4.158, -1.96], [-9.802, -4.158, -1.96], [-1.96, -4.158, -1.96], [-5.881, 1.386, -1.96], [-1.96, -2.772, 0.0], [-5.881, -8.317, 0.0], [-5.881, 2.772, 0.0], [-9.802, -2.772, 0.0], [-5.881, -2.772, 0.0], [-3.921, -6.931, 0.0], [-3.921, -1.386, 0.0], [-7.841, -1.386, 0.0], [-7.841, 4.158, 0.0], [-7.841, -6.931, 0.0], [-11.762, -5.545, 1.96], [-3.921, -5.545, 1.96], [-7.841, -5.545, 1.96], [-7.841, 0.0, 1.96], [-3.921, 0.0, 1.96], [-1.96, -4.158, 1.96], [-1.96, 1.386, 1.96], [-5.881, 1.386, 1.96], [-9.802, -4.158, 1.96], [-5.881, -4.158, 1.96], [-9.802, -2.772, 3.921], [-1.96, -2.772, 3.921], [-5.881, -2.772, 3.921], [-5.881, 2.772, 3.921], [-5.881, -8.317, 3.921], [-7.841, 4.158, 3.921], [-3.921, -6.931, 3.921], [-7.841, -6.931, 3.921], [-7.841, -1.386, 3.921], [-3.921, -1.386, 3.921], [-7.825, -0.019, 5.874], [0.004, -0.002, 5.902], [-3.921, 0.02, 5.842], [-7.855, -5.588, 5.942], [-3.931, -5.525, 5.888], [-9.807, -4.179, 5.875], [-1.937, -4.17, 5.87], [-5.911, -4.193, 5.85], [-5.883, 1.396, 5.882], [-1.946, 1.399, 5.896], [-3.929, -1.509, 7.68], [-7.874, -1.482, 7.795], [-3.931, -6.876, 7.872], [-9.896, -2.791, 7.818], [-1.879, -2.76, 7.805], [-5.885, 2.764, 7.855], [-5.862, -8.349, 7.898], [-7.79, 4.232, 7.931], [-7.836, -6.956, 7.968], [-5.9, -2.903, 7.856], [-3.922, -0.06, 9.534], [-7.917, -0.015, 9.684], [-5.889, 1.39, 9.797], [-1.991, 1.346, 9.884], [-3.688, -5.452, 9.853], [-1.828, -3.951, 9.883], [-10.453, -3.561, 10.012], [-7.777, 5.412, 10.119], [-7.428, -5.876, 10.124], [-5.688, -4.192, 9.964], [-5.952, -1.585, 10.654], [-8.339, -3.977, 11.082], [-2.143, -1.48, 11.206], [-9.23, -1.558, 11.751], [-7.598, 1.463, 12.007], [-7.235, -7.418, 12.03], [-4.169, 1.003, 11.954], [-4.597, -8.872, 12.162], [-3.811, -6.035, 12.234], [-4.191, -2.126, 13.019], [-7.229, 4.623, 13.294], [-6.32, -0.8, 13.214], [-6.911, -3.617, 13.399], [-9.698, -3.895, 13.345], [-2.048, -0.012, 13.513], [-5.373, 2.697, 13.708], [-5.782, -6.274, 13.667], [-9.716, 0.599, 13.564], [-1.481, -2.521, 13.862], [-8.205, -6.009, 14.281], [-4.312, -4.321, 14.29], [-8.39, -1.41, 14.49], [-4.123, -9.76, 14.757], [-4.373, 0.226, 14.611], [-3.315, -7.07, 14.904], [-6.677, -8.587, 14.976], [-7.197, 1.019, 15.174], [-9.234, -4.077, 16.047], [-1.677, -0.575, 16.119], [-5.33, -2.15, 15.863], [-5.679, 3.686, 16.294], [-2.449, -4.052, 16.277], [-6.046, -5.598, 16.274], [-4.436, -8.846, 17.305], [-4.5, 0.616, 17.236], [-8.447, -1.234, 17.151], [-10.963, -5.59, 17.717], [-3.269, -1.852, 17.874], [-7.111, -3.557, 17.86], [-7.114, -8.215, 17.796], [-7.162, 1.022, 17.864], [-3.29, -6.421, 17.793], [-8.372, -5.811, 18.63], [-8.418, 3.307, 18.507], [-4.556, -4.025, 18.632], [-10.011, -2.859, 19.445], [-2.198, 0.772, 19.47], [-6.135, -1.014, 19.408], [-5.434, 2.453, 19.577], [-9.432, 0.555, 19.58], [-5.483, -6.846, 19.57], [-10.998, -5.657, 20.432], [-3.146, -1.987, 20.578], [-7.104, -3.788, 20.573], [-4.445, -8.863, 21.154], [-4.437, 0.398, 21.126], [-8.378, -1.413, 21.149], [-8.419, -6.049, 21.294], [-8.349, 3.2, 21.226], [-4.477, -4.2, 21.326], [-7.087, -8.437, 21.842], [-7.054, 0.858, 21.837], [-3.194, -6.588, 21.822], [-9.494, -3.981, 22.793], [-1.467, -0.345, 22.835], [-5.547, -2.114, 22.768], [-6.186, 3.637, 23.028], [-2.16, -3.801, 23.003], [-6.206, -5.658, 22.947], [-4.537, -8.6, 23.954], [-4.46, 0.604, 23.838], [-8.467, -1.088, 23.826], [-11.126, -5.436, 24.728], [-3.215, -1.791, 24.447], [-7.292, -3.52, 24.497], [-7.128, -8.156, 24.489], [-7.068, 1.101, 24.578], [-3.235, -6.275, 24.454], [-8.481, -5.827, 25.22], [-8.42, 3.289, 25.412], [-4.665, -4.009, 25.089]]}}, {"contact_face": "(001)", "contact_strains_percent": [0.7, -3.1], "area_angstrom2": 87.0, "formula": "Ge49Pt21Sc43Si48", "electron_barrier_eV": 0.55, "hole_barrier_eV": 0.49, "interface_energy_J_per_m2": 0.18, "depth_of_the_deepest_atom_whose_bonding_differs_from_the_bulks_angstrom": 4.0, "k_mesh": [4, 2, 1], "largest_force_eV_per_angstrom": 0.094, "relaxation_settled": true, "thickest_mixed_layer_angstrom": 2.2, "contact_atoms": 64, "contact_atoms_over_3.6_angstrom_from_the_semiconductors": 38, "structure_from_the_learned_potential": {"lattice_angstrom": [[7.841, 0.0, 0.0], [0.0, 11.089, 0.0], [-2.24, 3.404, 38.137]], "species": ["Sc", "Sc", "Pt", "Sc", "Pt", "Pt", "Sc", "Sc", "Sc", "Sc", "Sc", "Sc", "Si", "Ge", "Pt", "Pt", "Pt", "Ge", "Ge", "Si", "Si", "Ge", "Si", "Ge", "Si", "Ge", "Sc", "Si", "Ge", "Si", "Si", "Ge", "Si", "Ge", "Ge", "Si", "Si", "Si", "Si", "Ge", "Ge", "Ge", "Ge", "Si", "Si", "Si", "Si", "Ge", "Ge", "Ge", "Ge", "Si", "Si", "Si", "Si", "Ge", "Ge", "Ge", "Ge", "Si", "Si", "Si", "Si", "Ge", "Ge", "Ge", "Ge", "Si", "Si", "Si", "Si", "Ge", "Ge", "Ge", "Ge", "Si", "Si", "Si", "Si", "Ge", "Ge", "Ge", "Ge", "Si", "Si", "Si", "Si", "Ge", "Ge", "Ge", "Ge", "Ge", "Si", "Si", "Ge", "Ge", "Ge", "Si", "Si", "Ge", "Ge", "Si", "Ge", "Si", "Si", "Ge", "Si", "Ge", "Ge", "Ge", "Si", "Sc", "Si", "Si", "Sc", "Sc", "Sc", "Sc", "Sc", "Pt", "Pt", "Pt", "Sc", "Sc", "Sc", "Sc", "Sc", "Sc", "Pt", "Pt", "Pt", "Sc", "Sc", "Sc", "Sc", "Sc", "Sc", "Pt", "Pt", "Pt", "Sc", "Sc", "Sc", "Sc", "Sc", "Sc", "Pt", "Pt", "Pt", "Sc", "Sc", "Sc", "Sc", "Sc", "Sc", "Pt", "Pt", "Pt", "Sc", "Sc", "Sc"], "cartesian_positions_angstrom": [[6.926, 1.453, -14.292], [4.3, 4.985, -14.219], [3.827, 10.257, -14.305], [1.669, 8.753, -14.17], [6.398, 6.601, -14.066], [1.254, 2.878, -14.242], [6.348, 9.57, -13.145], [4.0, 1.796, -13.129], [1.398, 5.728, -12.913], [1.133, 0.393, -12.225], [6.576, 4.051, -12.119], [4.136, 7.24, -11.885], [7.04, 7.114, -11.846], [3.319, 9.926, -11.88], [3.821, 4.262, -11.699], [1.128, 8.513, -11.602], [6.236, 0.932, -11.684], [1.546, 3.168, -11.794], [7.566, 10.248, -10.251], [4.979, 2.481, -10.317], [5.046, 10.326, -10.283], [2.7, 1.519, -10.045], [-0.022, 5.275, -9.921], [1.867, 6.893, -9.829], [3.886, 5.533, -9.727], [5.935, 6.802, -9.627], [7.754, 2.179, -9.736], [5.741, 2.804, -7.914], [4.052, 9.713, -8.028], [2.014, 8.356, -7.93], [1.982, 2.711, -7.877], [7.818, 4.144, -7.762], [5.95, 8.276, -7.757], [0.029, 9.684, -7.847], [3.838, 4.24, -7.724], [-0.01, 0.02, -5.91], [0.032, 5.57, -5.855], [3.936, -0.054, -5.967], [3.898, 5.594, -5.806], [5.89, 6.902, -5.831], [5.849, 1.392, -5.926], [1.979, 7.003, -5.913], [1.986, 1.354, -5.891], [1.96, 2.772, -3.921], [1.96, 8.317, -3.921], [5.881, 2.772, -3.921], [5.881, 8.317, -3.921], [0.0, 9.703, -3.921], [0.0, 4.158, -3.921], [3.921, 9.703, -3.921], [3.921, 4.158, -3.921], [3.921, 5.545, -1.96], [3.921, 0.0, -1.96], [0.0, 5.545, -1.96], [0.0, 0.0, -1.96], [1.96, 1.386, -1.96], [1.96, 6.931, -1.96], [5.881, 1.386, -1.96], [5.881, 6.931, -1.96], [5.881, 8.317, 0.0], [5.881, 2.772, 0.0], [1.96, 8.317, 0.0], [1.96, 2.772, 0.0], [3.921, 4.158, 0.0], [3.921, 9.703, 0.0], [0.0, 4.158, 0.0], [0.0, 9.703, 0.0], [0.0, 0.0, 1.96], [0.0, 5.545, 1.96], [3.921, 0.0, 1.96], [3.921, 5.545, 1.96], [5.881, 6.931, 1.96], [5.881, 1.386, 1.96], [1.96, 6.931, 1.96], [1.96, 1.386, 1.96], [1.96, 2.772, 3.921], [1.96, 8.317, 3.921], [5.881, 2.772, 3.921], [5.881, 8.317, 3.921], [0.0, 9.703, 3.921], [0.0, 4.158, 3.921], [3.921, 9.703, 3.921], [3.921, 4.158, 3.921], [3.906, 5.508, 5.918], [3.931, 0.033, 5.865], [-0.001, 5.498, 5.902], [-0.01, 0.037, 5.878], [1.964, 1.412, 5.904], [1.948, 6.901, 5.866], [5.879, 1.432, 5.914], [5.881, 6.879, 5.851], [3.937, 9.69, 7.766], [1.972, 8.358, 7.755], [5.877, 8.316, 7.755], [-0.006, 9.695, 7.804], [7.836, 4.155, 7.915], [3.904, 4.158, 7.943], [1.961, 2.766, 7.91], [5.862, 2.757, 7.946], [2.028, 1.203, 9.737], [5.834, 6.98, 9.728], [0.059, 5.671, 9.797], [1.95, 7.225, 9.845], [3.805, 5.647, 9.865], [-0.003, 11.007, 9.836], [5.793, 1.253, 9.856], [3.899, 10.742, 9.926], [5.789, 8.266, 11.842], [0.578, 4.596, 11.88], [0.043, 9.707, 11.881], [5.137, 2.491, 11.924], [2.871, 9.049, 11.973], [3.058, 1.174, 11.993], [2.74, 6.02, 12.128], [5.509, 5.31, 12.14], [0.216, 1.648, 12.141], [5.435, 10.923, 13.241], [0.35, 7.214, 13.338], [2.925, 3.518, 13.47], [5.592, 2.6, 14.284], [0.267, 10.023, 14.358], [2.986, 6.311, 14.458], [5.085, 7.835, 14.411], [7.683, 4.134, 14.444], [2.395, 0.406, 14.438], [4.831, 4.84, 15.735], [7.326, 1.104, 15.693], [2.142, 8.55, 15.73], [1.702, 2.675, 15.833], [4.368, 10.115, 15.74], [7.007, 6.429, 15.768], [4.298, 1.752, 16.504], [6.92, 9.138, 16.571], [1.718, 5.421, 16.578], [1.652, 10.976, 17.704], [4.281, 7.282, 17.658], [6.936, 3.539, 17.659], [4.32, 4.501, 18.402], [6.917, 0.8, 18.422], [1.677, 8.208, 18.425], [2.15, 2.947, 18.494], [4.727, 10.374, 18.47], [7.349, 6.664, 18.463], [5.076, 2.272, 19.823], [7.652, 9.667, 19.904], [2.44, 5.932, 19.809], [2.882, 0.71, 19.964], [5.487, 8.131, 19.9], [0.262, 4.417, 19.889], [5.492, 5.395, 20.645], [0.275, 1.658, 20.674], [2.911, 9.001, 20.66], [2.896, 3.424, 21.714], [5.375, 10.946, 21.799], [0.277, 7.131, 21.698], [5.424, 2.542, 22.575], [0.054, 9.812, 22.654], [2.834, 6.233, 22.489], [2.292, 0.278, 22.649], [5.092, 7.876, 22.634], [7.625, 4.082, 22.562]]}, "structure_relaxed_in_r2scan": {"lattice_angstrom": [[7.841, 0.0, 0.0], [0.0, 11.089, 0.0], [-2.256, 3.402, 38.202]], "species": ["Sc", "Sc", "Pt", "Sc", "Pt", "Pt", "Sc", "Sc", "Sc", "Sc", "Sc", "Sc", "Si", "Ge", "Pt", "Pt", "Pt", "Ge", "Ge", "Si", "Si", "Ge", "Si", "Ge", "Si", "Ge", "Sc", "Si", "Ge", "Si", "Si", "Ge", "Si", "Ge", "Ge", "Si", "Si", "Si", "Si", "Ge", "Ge", "Ge", "Ge", "Si", "Si", "Si", "Si", "Ge", "Ge", "Ge", "Ge", "Si", "Si", "Si", "Si", "Ge", "Ge", "Ge", "Ge", "Si", "Si", "Si", "Si", "Ge", "Ge", "Ge", "Ge", "Si", "Si", "Si", "Si", "Ge", "Ge", "Ge", "Ge", "Si", "Si", "Si", "Si", "Ge", "Ge", "Ge", "Ge", "Si", "Si", "Si", "Si", "Ge", "Ge", "Ge", "Ge", "Ge", "Si", "Si", "Ge", "Ge", "Ge", "Si", "Si", "Ge", "Ge", "Si", "Ge", "Si", "Si", "Ge", "Si", "Ge", "Ge", "Ge", "Si", "Sc", "Si", "Si", "Sc", "Sc", "Sc", "Sc", "Sc", "Pt", "Pt", "Pt", "Sc", "Sc", "Sc", "Sc", "Sc", "Sc", "Pt", "Pt", "Pt", "Sc", "Sc", "Sc", "Sc", "Sc", "Sc", "Pt", "Pt", "Pt", "Sc", "Sc", "Sc", "Sc", "Sc", "Sc", "Pt", "Pt", "Pt", "Sc", "Sc", "Sc", "Sc", "Sc", "Sc", "Pt", "Pt", "Pt", "Sc", "Sc", "Sc"], "cartesian_positions_angstrom": [[6.957, 1.443, -14.326], [4.267, 4.931, -14.223], [3.805, 10.205, -14.332], [1.645, 8.729, -14.187], [6.368, 6.572, -14.083], [1.28, 2.843, -14.252], [6.358, 9.593, -13.22], [4.019, 1.738, -13.207], [1.345, 5.764, -12.908], [1.138, 0.354, -12.205], [6.564, 3.99, -12.107], [4.106, 7.197, -11.942], [6.984, 7.203, -11.868], [3.37, 9.865, -11.889], [3.867, 4.207, -11.659], [1.107, 8.539, -11.618], [6.256, 0.964, -11.705], [1.57, 3.149, -11.821], [7.536, 10.256, -10.235], [4.975, 2.426, -10.277], [4.99, 10.517, -10.261], [2.668, 1.559, -9.973], [-0.015, 5.217, -9.891], [1.831, 6.881, -9.838], [3.858, 5.544, -9.729], [5.949, 6.752, -9.654], [7.77, 2.202, -9.704], [5.73, 2.804, -7.888], [4.051, 9.725, -8.031], [2.003, 8.356, -7.946], [2.01, 2.748, -7.814], [7.827, 4.13, -7.737], [5.953, 8.274, -7.798], [0.02, 9.704, -7.835], [3.855, 4.28, -7.716], [-0.009, 0.022, -5.898], [0.024, 5.576, -5.842], [3.942, -0.064, -5.952], [3.901, 5.62, -5.79], [5.888, 6.92, -5.85], [5.849, 1.386, -5.916], [1.973, 7.014, -5.921], [1.996, 1.341, -5.878], [1.96, 2.772, -3.921], [1.96, 8.317, -3.921], [5.881, 2.772, -3.921], [5.881, 8.317, -3.921], [0.0, 9.703, -3.921], [0.0, 4.158, -3.921], [3.921, 9.703, -3.921], [3.921, 4.158, -3.921], [3.921, 5.545, -1.96], [3.921, 0.0, -1.96], [0.0, 5.545, -1.96], [0.0, 0.0, -1.96], [1.96, 1.386, -1.96], [1.96, 6.931, -1.96], [5.881, 1.386, -1.96], [5.881, 6.931, -1.96], [5.881, 8.317, 0.0], [5.881, 2.772, 0.0], [1.96, 8.317, 0.0], [1.96, 2.772, 0.0], [3.921, 4.158, 0.0], [3.921, 9.703, 0.0], [0.0, 4.158, 0.0], [0.0, 9.703, 0.0], [0.0, 0.0, 1.96], [0.0, 5.545, 1.96], [3.921, 0.0, 1.96], [3.921, 5.545, 1.96], [5.881, 6.931, 1.96], [5.881, 1.386, 1.96], [1.96, 6.931, 1.96], [1.96, 1.386, 1.96], [1.96, 2.772, 3.921], [1.96, 8.317, 3.921], [5.881, 2.772, 3.921], [5.881, 8.317, 3.921], [0.0, 9.703, 3.921], [0.0, 4.158, 3.921], [3.921, 9.703, 3.921], [3.921, 4.158, 3.921], [3.919, 5.506, 5.923], [3.937, 0.04, 5.849], [0.005, 5.49, 5.897], [-0.014, 0.049, 5.87], [1.964, 1.414, 5.908], [1.951, 6.889, 5.844], [5.877, 1.442, 5.911], [5.894, 6.872, 5.848], [3.948, 9.681, 7.72], [1.975, 8.359, 7.702], [5.886, 8.306, 7.744], [-0.003, 9.698, 7.777], [7.842, 4.169, 7.924], [3.914, 4.168, 7.964], [1.966, 2.777, 7.912], [5.872, 2.759, 7.952], [2.042, 1.198, 9.738], [5.848, 6.996, 9.739], [0.108, 5.701, 9.79], [1.97, 7.302, 9.83], [3.804, 5.689, 9.867], [0.017, 10.978, 9.828], [5.789, 1.225, 9.856], [3.907, 10.707, 9.872], [5.806, 8.263, 11.852], [0.589, 4.59, 11.865], [0.025, 9.683, 11.875], [5.11, 2.484, 11.902], [2.88, 9.066, 11.926], [3.038, 1.216, 11.975], [2.714, 5.932, 12.132], [5.554, 5.302, 12.125], [0.261, 1.674, 12.133], [5.415, 10.938, 13.208], [0.341, 7.192, 13.364], [2.915, 3.499, 13.556], [5.582, 2.606, 14.282], [0.298, 10.038, 14.343], [3.006, 6.334, 14.425], [5.116, 7.843, 14.426], [7.683, 4.14, 14.45], [2.422, 0.414, 14.429], [4.856, 4.867, 15.738], [7.322, 1.101, 15.66], [2.195, 8.585, 15.711], [1.686, 2.663, 15.858], [4.428, 10.149, 15.727], [7.019, 6.43, 15.769], [4.302, 1.782, 16.532], [6.971, 9.14, 16.59], [1.739, 5.465, 16.572], [1.665, 10.992, 17.729], [4.299, 7.298, 17.711], [6.943, 3.553, 17.698], [4.302, 4.491, 18.385], [6.915, 0.79, 18.389], [1.664, 8.201, 18.393], [2.139, 2.954, 18.529], [4.732, 10.375, 18.472], [7.344, 6.663, 18.485], [5.063, 2.254, 19.827], [7.652, 9.667, 19.905], [2.429, 5.944, 19.825], [2.875, 0.706, 19.997], [5.489, 8.146, 19.955], [0.255, 4.429, 19.931], [5.476, 5.368, 20.629], [0.253, 1.645, 20.671], [2.882, 9.002, 20.644], [2.856, 3.419, 21.752], [5.368, 10.889, 21.832], [0.212, 7.133, 21.722], [5.402, 2.521, 22.58], [0.019, 9.784, 22.711], [2.797, 6.201, 22.512], [2.262, 0.255, 22.696], [5.046, 7.842, 22.682], [7.597, 4.056, 22.61]]}}], "notes_on_the_results": {"notes": ["in all of its cells the two crystals have mixed, so the interface isn't abrupt: the barrier there is that of the mixed layer found, and not of the contact's own crystal and face, and the interface energy includes the heat of that reaction, as far as this thin cell and short search let it go", "the search could add or remove atoms at the chemical potentials given, as if from a reservoir, and the interface energy includes what that gained; had the two crystals been their only source, with pure elements left over, the same cells would give 0.19 J/m², or less if those elements reacted in turn"]}, "run_times": ["structure search with the learned potential PET-MAD, 4 runs (119 to 220 atoms): 456 to 725 s each on 16 vCPUs (AMD EPYC, Intel Xeon).", "r²SCAN relaxation in our DFT code, 3 runs (119 to 161 atoms): 81 to 231 s each on 16 vCPUs (AMD EPYC, Intel Xeon).", "r²SCAN single point in our DFT code (126 atoms): 1,121 s on 16 vCPUs (Intel Xeon).", "r²SCAN single point in our DFT code, 2 runs (119 to 161 atoms): 135 to 178 s each on 16 vCPUs (AMD EPYC, Intel Xeon).", "r²SCAN relaxation in our DFT code (220 atoms): 168 s on 60 vCPUs (AMD EPYC).", "r²SCAN single point in our DFT code (220 atoms): 153 s on 60 vCPUs (AMD EPYC)."]}